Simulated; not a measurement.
{"formula": "Ba2MgGa2As4", "space_group": "C2/m", "property": "orbital make-up of the electronic states", "method": {"name": "r²SCAN+rVV10, with Löwdin's projections of the states", "program": "our DFT code", "known_error": "In our tests on 61 crystals, our DFT code and VASP agreed within 0.05 eV on a centre and 1 point on a share nine times in ten, but another choice of orbitals often changes a share by 10 to 60% of itself, and typically moves a centre by 0.1 eV, or by 0.3 for an early metal's d and 0.7 for a metal's p."}, "notes": ["Our DFT code projects the states on free atoms' orbitals, made orthogonal by Löwdin's method, and our own script averages over energy, so counts and shares are approximate.", "A shell's centre is the mean energy of the middle 80% of its filled states, over all its element's atoms, and its marks are the means around their 10% and 90% points. Its count includes its share of the bonds, so a formally empty shell has one too.", "Energies are from the valence-band top, and states are counted down to −17 eV. A shell may have gaps between its marks, so its centre is a mean and needn't be a level. Weight in a distant band can pull a mark far out, and the centre too.", "The shares of the highest filled and the lowest empty state are means over any states that are degenerate with them. Those within 0.3 eV can differ, since a flatter band nearby can outweigh that state.", "The rest of the states lies in shells that aren't named, such as most elements' outer s, or in no orbital, as between the atoms. Most metals' empty p shells aren't projected on, so their neighbours' counts and shares take in part of that weight.", "The empty d shell of Ba is projected on for the shares, and not for the counts.", "The d shell of Ba is wide enough to take in part of the neighbours' states, so its weight in the filled states can be too high.", "These states are calculated without spin–orbit coupling, which would split Ba 5p."], "caution": "The crystal's structure or ground state is in some doubt; see the notes after the results.", "structure": {"cell": {"a": 15.852, "b": 4.05, "c": 7.523, "beta": 108.85}, "sites": [["Ba", "4i", 0.1227, 0, 0.5479], ["Mg", "2a", 0, 0, 0], ["Ga", "4i", 0.334, 0, 0.0171], ["As", "4i", 0.2132, 0, 0.1899], ["As", "4i", 0.4831, 0, 0.2358]], "relaxed_in": "r²SCAN+rVV10", "starting_structure": "a calculated one from the Alexandria database"}, "values": {"filled_shells": {"Ba 5p": {"electrons_per_atom": 6.0, "centre_eV": -13.93, "lower_mark_eV": -14.4, "upper_mark_eV": -13.0}, "Ga 4s": {"electrons_per_atom": 1.1, "centre_eV": -7.42, "lower_mark_eV": -12.1, "upper_mark_eV": -4.8}, "Ga 4p": {"electrons_per_atom": 1.9, "centre_eV": null, "lower_mark_eV": null, "upper_mark_eV": -2.1}, "As 4s": {"electrons_per_atom": 1.7, "centre_eV": -10.49, "lower_mark_eV": -12.5, "upper_mark_eV": -6.1}, "As 4p": {"electrons_per_atom": 4.3, "centre_eV": -2.53, "lower_mark_eV": -5.5, "upper_mark_eV": -0.8}}, "shares_within_0.3_eV_of_the_valence_band_top_percent": {"As 4p": 81, "Ba 5d": 11, "Ga 4p": 1, "Ga 4s": 1, "As 4s": 1, "the rest": 4}, "shares_within_0.3_eV_of_the_conduction_band_bottom_percent": {"Ga 4s": 31, "As 4p": 24, "Ba 5d": 18, "Ga 4p": 13, "As 4s": 4, "the rest": 10}, "shares_of_the_highest_filled_state_percent": {"As 4p": 86, "Ba 5d": 8, "Ga 4s": 1, "the rest": 4}, "shares_of_the_lowest_empty_state_percent": {"Ga 4s": 33, "Ba 5d": 19, "As 4p": 18, "Ga 4p": 9, "As 4s": 8, "the rest": 13}}, "ground_state": {"method": "r²SCAN+rVV10", "program": "our DFT code", "energy_above_hull_meV_per_atom": 64, "magnetic_order": "none"}, "notes_on_the_results": {"notes": ["Part of Ga 4p lies far down, among the s bands, which pull its lower mark down to −11.7 eV, and can pull its centre too, which comes out at −5.51 eV, so neither is given as a value.", "The highest energy at which Ba 5p holds most of the states is −13.53 eV, and the next band begins 0.80 eV above that.", "The remaining notes are on the crystal's structure and ground state.", "In r²SCAN+rVV10, a gap as narrow as this crystal's is often half the real one, or less."]}, "run_times": {"this_property": ["Our DFT code, r²SCAN+rVV10 single point with density of states, 2 runs (9 atoms, 256 k-points, 1,568-point k-mesh for the density of states): 27 to 46 s each on 16 vCPUs (AMD EPYC).", "Of these, the runs added for the analysis of the shells (methods run: r²SCAN+rVV10) used 7.2 vCPU-minutes.", "Of these, the runs added for the analysis of the band edges (methods run: r²SCAN+rVV10) used 12 vCPU-minutes.", "A calculation may also rest on runs that weren't added for it."]}}